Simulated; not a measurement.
{"formula": "CaSe2", "space_group": "Pa-3", "property": "electric field gradients and quadrupole couplings", "method": {"name": "r²SCAN+rVV10", "program": "dft", "known_error": "In our tests on 74 crystals, 83 quadrupole couplings of various elements lay typically 10% from the measured ones, and within 25% four times in five, though small ones can be far off."}, "notes": ["The gradients are for atoms at rest. Vzz is the tensor's principal value of largest size. A coupling is the size of eQVzz/h, for the isotope's tabulated quadrupole moment Q (Stone, IAEA, INDC(NDS)-0833, 2021).", "The remaining notes are on the crystal's structure and ground state.", "The gap in r²SCAN+rVV10 is typically 20 to 30% too narrow, by our tests."], "values": {"sites": {"Ca": {"Vzz_1e21_V_per_m2": 0.41, "asymmetry": 0.0, "Vzz_axis": "along ⟨111⟩", "isotope": "43Ca", "quadrupole_coupling_size_MHz": 0.405, "highest_NQR_line_MHz": 0.087}, "Se": {"Vzz_1e21_V_per_m2": 59.5, "asymmetry": 0.0}}}, "structure": {"cell": {"a": 6.942}, "sites": [["Ca", "4a", 0, 0, 0], ["Se", "8c", 0.4008, 0.4008, 0.4008]], "relaxed_in": "r²SCAN+rVV10", "starting_structure": "a guess, made by putting other elements into another crystal's structure, and relaxing or resizing it with learned potentials"}, "ground_state": {"method": "r²SCAN+rVV10", "program": "dft", "energy_above_hull_meV_per_atom": 98, "magnetic_order": "none"}, "notes_on_the_results": {"notes": ["Among the atoms of Ca, Vzz lies along 4 different directions."]}, "run_times": {"this_property": ["r²SCAN+rVV10 single point with electric field gradients (12 atoms, 108 k-points): 14 s on 4 vCPUs (Intel Xeon)."]}}